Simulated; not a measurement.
{"formula": "Ti4GeSi7", "space_group": "P-1", "property": "core-level shift in X-ray photoemission", "of": {"line": "Ti 2p", "reference": "titanium, in space group 194"}, "method": {"name": "r²SCAN without spin–orbit coupling, with a core electron lifted to the Fermi level on one atom in a supercell of 48 atoms, and the valence electrons relaxed (ΔSCF). Our own script subtracts the reference crystal's result", "program": "VASP 6.6.1", "known_error": "In our tests on 43 lines of metals it missed the measured shifts by 0.3 eV on average, and Pd's and Pt's in intermetallics were about 0.6 too high."}, "notes": ["The sites of Ti are numbered as the structure lists them, and a value without a site is the mean over its atoms.", "A positive shift is a higher binding energy than the reference's. The initial-state part is from the level's depth in the ground state, and the screening part is positive where the hole is screened less well than in the reference. Satellites, vibrations and surfaces are left out.", "The level's depth is from the crystal's own cell, and the screening part from two runs of the supercell with the same settings, with the hole and without. There the hole's atom is a species of its own, and the others may have softer PAW files.", "The reference was calculated at its measured structure."], "structure": {"cell": {"a": 7.152, "b": 7.91, "c": 7.931, "alpha": 89.77, "beta": 63.2, "gamma": 63.12}, "sites": [["Ti", "2i", 0.0044, 0.2903, 0.4467], ["Ti", "2i", 0.2472, 0.7085, 0.0511], ["Ti", "2i", 0.2579, 0.29, 0.9482], ["Ti", "2i", 0.4922, 0.7085, 0.553], ["Ge", "2i", 0.0746, 0.3806, 0.7202], ["Si", "2i", 0.062, 0.9993, 0.6249], ["Si", "2i", 0.175, 0.6223, 0.7817], ["Si", "2i", 0.1875, -0.0003, 0.8752], ["Si", "2i", 0.3129, 0.9994, 0.1247], ["Si", "2i", 0.3279, 0.3776, 0.2205], ["Si", "2i", 0.4295, 0.6127, 0.2782], ["Si", "2i", 0.4366, 0.0002, 0.3748]], "relaxed_in": "r²SCAN", "starting_structure": "an ordered model of a disordered alloy, made by putting other elements into a structure from the Materials Project or the Crystallography Open Database and relaxing it with the learned potential PET-OMat"}, "values": {"binding_energy_from_the_fermi_level_eV": 454.0, "binding_energy_shift_eV": 0.2, "initial_state_part_eV": 0.07, "screening_part_eV": 0.13, "binding_energy_from_the_fermi_level_by_site_eV": {"Ti1": 454.0, "Ti2": 454.0, "Ti3": 454.0, "Ti4": 454.0}, "binding_energy_shift_by_site_eV": {"Ti1": 0.2, "Ti2": 0.2, "Ti3": 0.2, "Ti4": 0.2}, "initial_state_part_by_site_eV": {"Ti1": 0.08, "Ti2": 0.07, "Ti3": 0.07, "Ti4": 0.07}, "screening_part_by_site_eV": {"Ti1": 0.12, "Ti2": 0.13, "Ti3": 0.12, "Ti4": 0.13}, "counted_from": "the Fermi level", "reference_counted_from": "the Fermi level"}, "ground_state": {"method": "r²SCAN", "program": "our DFT code", "energy_above_hull_meV_per_atom": 21, "magnetic_order": "none"}, "run_times": {"this_property": ["VASP, r²SCAN ground state with its core levels, 2 runs: 37 s (2 atoms, 6,776 k-points) and 20 min (24 atoms, 294 k-points) on 16 vCPUs (AMD EPYC).", "VASP, r²SCAN ΔSCF core-level binding energy from a ground state and a core-hole run, 5 runs: from 7.5 min to 11 min (both of those: 48 atoms, 36 k-points) on 16 vCPUs, summing to 48 min.", "Together these used 19 vCPU-hours.", "Its runs, timed or not, include those on its reference."]}}